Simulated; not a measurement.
{"formula": "Sr2FeHfO6", "space_group": "Fm-3m", "property": "relaxed structure and formation energy", "method": {"name": "r²SCAN+U (U = 2.5 eV on Fe)", "program": "dft", "known_error": "On oxides and halides with a U in our tests, it missed measured formation enthalpies by 0.03 eV per atom and volumes by 1% on average. Its competing phases and elements may have used any of our builds. Put on one zero, their energies agreed within 0.13 meV per atom in nine of ten, but about one magnetic run in fifty ended in another state."}, "notes": ["A learned potential took the relaxation's first steps, and DFT finished it. No distortion of lower symmetry was looked for, except any that an order of spins or orbitals brings, so the crystal may be unstable against one.", "The values with spin–orbit coupling rest on a further run, with no atom moved and the spins started along c. All the others leave it out.", "The hull is built from a list of measured and predicted phases of these elements, in the same method. Most of those were relaxed by a learned potential and then loosely by DFT, which in a few left the potential's cell as it was.", "The energies of the metals with a U, and of O₂, F₂ and Cl₂, each have a shift that is fitted to measured formation enthalpies.", "The states at the Fermi level are averaged over about 0.1 eV.", "The formation energy is relative to fcc Sr (ferromagnetic in r²SCAN, unlike the real metal; the moments lower that metal by about 8 meV per Sr atom), Fe's fitted energy, hcp Hf and O₂'s fitted energy.", "The relaxed crystal is itself among the listed phases, one from the Materials Project.", "r²SCAN+U can choose the wrong magnetic order, or give one to a crystal that really has none."], "caution": "Some of these results are doubtful; see the notes after them.", "values": {"formation_energy_eV_per_atom": -2.934, "energy_above_hull_meV_per_atom": 54, "band_gap_eV": 0.0, "states_at_fermi_level_per_eV_per_atom": 0.13, "unenhanced_sommerfeld_coefficient_mJ_per_K2_per_mol_of_atoms": 0.3, "density_g_per_cm3": 6.65, "volume_Å3_per_atom": 12.62, "magnetic_order": "antiferromagnetic", "kind_of_order_is_decided_in_this_method": true, "net_moment_μB_per_formula_unit": 0.0, "formation_energy_with_spin_orbit_eV_per_atom": -2.934, "band_gap_with_spin_orbit_eV": 0.0, "states_at_fermi_level_with_spin_orbit_per_eV_per_atom": 0.13, "dimensions_of_bonding": 3, "is_polar": false, "nearest_neighbours_Å": {"Fe–O": 1.94, "Hf–O": 2.04, "Sr–O": 2.82}, "neighbours": {"Sr": "12 O at 2.82 Å [SrO₁₂ cuboctahedron]", "Fe": "6 O at 1.94 Å [FeO₆ octahedron]", "Hf": "6 O at 2.04 Å [HfO₆ octahedron]", "O": "1 Fe at 1.94 Å, 1 Hf at 2.04 Å (Fe–O–Hf 180°) and 4 Sr at 2.82 Å"}, "shortest_distances_of_other_pairs_Å": {"Sr–Fe": 3.45, "Sr–Hf": 3.45, "Sr–Sr": 3.98, "Fe–Hf": 3.98}, "lowest_mixture_of_other_formulas": [{"formula": "SrFeO3", "space_group": "Pm-3m", "share_of_atoms": 0.5, "formation_energy_eV_per_atom": -2.236, "structure_is_from": "the Materials Project"}, {"formula": "SrHfO3", "space_group": "Pnma", "share_of_atoms": 0.5, "formation_energy_eV_per_atom": -3.741, "structure_is_from": "the Materials Project"}], "energy_above_that_mixture_meV_per_atom": 54}, "structure": {"cell": {"a": 7.963}, "sites": [["Sr", "8c", 0.25, 0.25, 0.25], ["Fe", "4a", 0, 0, 0], ["Hf", "4b", 0.5, 0.5, 0.5], ["O", "24e", 0.2433, 0, 0]], "relaxed_in": "r²SCAN+U (U = 2.5 eV on Fe)", "before_relaxation": {"source": "a calculated one from the Materials Project", "space_group": "Fm-3m", "cell": {"a": 8.048}, "sites": [["Sr", "8c", 0.25, 0.25, 0.25], ["Fe", "4a", 0, 0, 0], ["Hf", "4b", 0.5, 0.5, 0.5], ["O", "24e", 0.2448, 0, 0]]}}, "notes_on_the_results": {"notes": ["Through its 12 O, Sr shares faces with 6 Sr, 4 Fe and 4 Hf, and corners with 12 Sr. Through its 6 O, Fe shares faces with 8 Sr, and corners with 6 Hf. Through its 6 O, Hf shares faces with 8 Sr, and corners with 6 Fe.", "Another structure of this formula, one from the Materials Project in space group C2/m, lies 8 meV per atom below the crystal. That structure has a formation energy of −2.942 eV per atom and 12.6 Å³ per atom, and is listed with 20 atoms in its primitive cell. On its own mesh of k-points, that structure's gap is 0.6 eV in r²SCAN+U (a full calculation may find another magnetic order, and a gap that differs by about 1 eV).", "The Fe ions lie on a symmetry axis and, by a rough count from the net moment, may have their d level partly filled, and no run started from a Jahn–Teller distortion that alternates from ion to ion. So r²SCAN+U could have missed a gap that needs such a distortion, or an order of the orbitals or charges.", "Occupations of the d shells' natural orbitals, out of 1 for each spin, with U = 2.5 eV on Fe: Fe, majority 1.00, 0.99 × 2, 0.88 × 2 and minority 0.31 × 2, 0.13 × 3.", "The electrons with a U may settle in several states, and this is the lowest that a search found in this cell.", "Its electrons could fill whole bands, but these overlap the next by at least 1.27 eV.", "The crystal comes out as a metal with its U, which suits insulators: a U favours moments, and an order of charges or orbitals that would open a gap can be missed."]}, "run_times": {"relaxation_and_ground_state": ["The learned potential PET-OMat, first guess at the structure, which DFT may not use (10 atoms): 13 s on 4 vCPUs (AMD EPYC).", "r²SCAN+U single point, 19 runs (spin-polarised): from 8 s (10 atoms, 4×4×4 k-mesh) to 24 s (10 atoms, 1,024 k-points) on 4 vCPUs (AMD EPYC), summing to 4.4 min.", "r²SCAN+U single point (20 atoms, 512 k-points, spin-polarised): 25 s on 16 vCPUs (AMD EPYC).", "r²SCAN+U search for the lowest filling of the orbitals, 4 runs (spin-polarised, light settings): from 5 s to 44 s (both of those: 10 atoms, 3×3×3 k-mesh) on 4 vCPUs (AMD EPYC), summing to 64 s.", "r²SCAN+U relaxation, 2 runs (10 atoms, 7×7×7 k-mesh, spin-polarised): 10 s (5 steps) and 15 s (6 steps) on 16 vCPUs (AMD EPYC).", "r²SCAN+U relaxation, 2 runs (10 atoms, 4×4×4 k-mesh, spin-polarised): 12 s (6 steps) and 15 s (3 steps) on 4 vCPUs (AMD EPYC).", "r²SCAN+U single point, 4 runs: from 6 s (10 atoms, 6×6×6 k-mesh, light settings) to 24 s (20 atoms, 108 k-points, spin-polarised, light settings) on 4 vCPUs (AMD EPYC), summing to 61 s.", "r²SCAN+U single point with band energies (20 atoms, 512 k-points, bands at 108 k-points, spin-polarised): 40 s on 16 vCPUs (AMD EPYC).", "r²SCAN+U single point with density of states (20 atoms, 72 k-points, 576-point k-mesh for the density of states, spin-polarised): 19 s on 16 vCPUs (AMD EPYC).", "r²SCAN+U+SOC single point with density of states (20 atoms, 72 k-points, 576-point k-mesh for the density of states): 66 s on 16 vCPUs (AMD EPYC).", "Together these used 75 vCPU-minutes."]}}